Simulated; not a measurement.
{"material": "amorphous Zn₇₄Hf₂₆ oxide", "family": "amorphous oxide semiconductors", "design": {"base": "Zn", "second": "Hf", "second_percent": 26, "third": null, "third_percent": 0, "fourth": null, "fourth_percent": 0}, "nominal_atomic_percent": {"Hf": 11.5, "O": 55.75, "Zn": 32.74}, "method": "One cell of this glass, which learned potentials quenched from the melt and DFT then relaxed. One cell's values scatter about the glass's. Springs kept the hot anions from pairing. So fast a quench leaves more disorder than a real glass has, and the composition may really crystallise or unmix. VASP then calculated the cells in r²SCAN+rVV10 at one k-point, without spin. A cell counts as relaxed if no force is over 0.15 eV/Å. A learned potential proposes how the ions follow a strain or a field, and directions in which it slides are pinned. That can leave one cell's modulus a fifth too high. The moduli are Voigt's averages, an upper bound. Neighbours are counted within 1.32 times the cation's usual distance to its three nearest anions, and their means are over the cations. The mean bond length averages each kind of bond's median. The formation energy is from the elements' crystals and molecules, whose runs had their own cutoff and k-meshes, with no correction. The electrons' responses are plain r²SCAN's. ε∞ is from our DFT code, by perturbation theory on a 3×3×3 mesh, with the cells as VASP had relaxed them. The ions' part of κ is VASP's, with Born charges from a finite field at one k-point. The spectrum is VASP's, of independent electrons on a 3×3×3 mesh, with the empty bands raised by HSE06's shift. Tauc's line is fitted where α is 30,000 to 200,000 per cm, and no gap is given where it ends well below the cells' lowest transitions. The index is at 633 nm, from our DFT code's ε∞, with that spectrum's dispersion.", "check_against_measurements": {"summary": "Against measurements on dense films and bulk glasses of oxides and oxynitrides, this method's mean error, and its root-mean-square error in a change, were: density 1% low and 5% (45 cases); Young's modulus 18% low and 21% (29 cases); index 1% high and 3% (34 cases); dielectric constant κ 3% low and 37% (76 cases); Tauc gap 13% low and 23% (31 cases, and 1 with no value). Over amorphous materials of all sorts, they were 1% high and 2% for 50 bond lengths, and 1% high and 13% for 53 coordination numbers. No formation energy or thermal conductivity was compared. Those cases had ε∞ from VASP's finite field at one k-point, so the index and κ with our DFT code's ε∞ haven't been compared with measurements.", "properties": {"density": {"bar": "met", "least_change_taken_as_resolved": "12%"}, "Young's modulus": {"bar": "missed, with an error in a change of 21% (23% among films), against a bar of 11% and 64% for predicting no change", "least_change_taken_as_resolved": "26%"}, "refractive index": {"bar": "missed, with an error in a change of 4.1% among films, against a bar of 3.5% and 19% for predicting no change", "least_change_taken_as_resolved": "7%"}, "dielectric constant κ": {"bar": "missed, with an error in a change of 37% (45% among films), against a bar of 15% and 90% for predicting no change", "least_change_taken_as_resolved": "57%"}, "mean bond length": {"bar": "missed, with an error in a change of 2.7% among films, against a bar of 2% and 22% for predicting no change", "least_change_taken_as_resolved": "4%"}, "mean coordination number": {"bar": "missed, with an error in a change of 13% (15% among films), against a bar of 10% and 69% for predicting no change", "least_change_taken_as_resolved": "17%"}}}, "atoms_in_the_cell": {"Hf": 12, "O": 57, "Zn": 33}, "density_g_per_cm3": 6.853, "youngs_modulus_gpa": 95.219, "mean_coordination": 4.778, "mean_bond_length_angstrom": 2.023, "formation_energy_ev_per_atom": -2.279, "static_dielectric_constant": 16.782, "refractive_index": 2.067, "bulk_modulus_gpa": 94.783, "shear_modulus_gpa": 35.728, "electronic_dielectric_constant": 4.117, "hse06_gap_between_levels_at_gamma_ev": 3.145, "failures": [], "structure_from_the_learned_potential": {"cubic_cell_side_angstrom": 10.878, "positions_angstrom": {"Hf": [[8.814, 0.587, 10.691], [0.487, 9.944, 7.996], [9.955, 4.748, 9.955], [10.368, 8.049, 10.384], [2.382, 4.027, 0.835], [5.922, 4.714, 7.34], [2.103, 6.906, 8.597], [8.801, 6.882, 7.744], [7.657, 6.017, 4.128], [0.095, 4.378, 6.865], [0.583, 1.908, 9.692], [1.062, 0.96, 2.322]], "O": [[5.205, 10.143, 2.445], [9.721, 2.71, 6.388], [10.6, 2.338, 3.205], [8.42, 7.418, 5.599], [4.77, 1.01, 4.927], [7.48, 1.906, 4.057], [3.803, 4.094, 4.155], [3.962, 7.477, 9.1], [5.481, 2.265, 1.363], [0.368, 10.549, 6.096], [2.437, 2.382, 2.002], [6.88, 2.757, 7.248], [9.092, 4.817, 8.11], [2.014, 5.339, 7.31], [6.887, 6.389, 7.864], [4.222, 10.441, 10.418], [1.235, 3.426, 5.448], [5.392, 4.455, 9.335], [10.475, 6.305, 6.656], [0.232, 7.54, 1.329], [5.715, 8.846, 6.247], [5.75, 6.91, 3.683], [1.3, 8.821, 9.827], [6.168, 7.214, 0.63], [8.468, 7.235, 2.57], [0.995, 7.771, 4.021], [9.738, 5.305, 3.998], [6.947, 4.701, 2.664], [4.256, 4.831, 1.218], [2.665, 5.362, 10.091], [4.634, 0.396, 7.752], [7.774, 10.039, 3.873], [4.162, 3.458, 7.126], [3.432, 9.063, 4.847], [1.706, 8.406, 7.264], [3.48, 7.695, 1.38], [0.316, 6.316, 9.557], [9.119, 4.834, 0.972], [8.774, 6.721, 9.996], [2.695, 2.571, 10.071], [10.308, 10.441, 2.883], [7.128, 4.766, 5.565], [1.666, 0.63, 8.536], [9.231, 2.61, 9.878], [0.459, 3.612, 8.619], [9.856, 8.552, 8.381], [8.92, 9.395, 0.374], [2.086, 10.097, 1.855], [10.047, 0.369, 9.013], [2.063, 0.812, 4.156], [0.091, 0.955, 0.522], [1.345, 5.124, 2.323], [6.929, 8.921, 8.721], [6.915, 0.515, 10.312], [8.467, 1.614, 1.542], [0.419, 3.606, 0.262], [4.621, 6.038, 6.432]], "Zn": [[7.345, 8.98, 5.357], [3.429, 10.248, 3.313], [4.641, 7.506, 5.209], [8.715, 9.145, 2.406], [5.212, 1.898, 6.649], [10.169, 6.055, 2.182], [4.985, 5.0, 3.01], [2.877, 9.207, 0.19], [3.27, 4.015, 8.764], [7.984, 3.01, 5.508], [10.376, 7.008, 4.906], [0.613, 1.497, 5.484], [3.431, 0.88, 9.247], [9.795, 3.047, 1.516], [7.512, 5.961, 1.159], [6.208, 0.337, 3.835], [3.406, 2.263, 3.982], [1.576, 9.061, 5.419], [5.491, 7.791, 7.962], [5.361, 3.507, 0.015], [7.327, 8.237, 10.387], [4.35, 10.258, 6.121], [0.608, 8.996, 2.568], [5.855, 10.438, 8.992], [5.387, 0.436, 0.823], [2.09, 6.881, 2.362], [0.547, 4.056, 3.756], [7.018, 2.77, 2.362], [3.208, 4.684, 5.863], [5.285, 8.16, 2.158], [8.603, 2.627, 8.075], [9.014, 0.888, 3.448], [4.369, 6.423, 10.774]]}}, "structure_relaxed_by_dft": {"cubic_cell_side_angstrom": 10.809, "positions_angstrom": {"Hf": [[8.759, 0.593, 10.614], [0.473, 9.894, 7.924], [9.866, 4.716, 9.881], [10.308, 7.994, 10.332], [2.369, 4.013, 0.839], [5.871, 4.656, 7.315], [2.08, 6.894, 8.539], [8.698, 6.893, 7.71], [7.604, 5.99, 4.111], [0.074, 4.412, 6.81], [0.597, 1.912, 9.613], [1.054, 0.935, 2.316]], "O": [[5.222, 10.063, 2.41], [9.693, 2.664, 6.331], [10.522, 2.307, 3.203], [8.326, 7.389, 5.583], [4.711, 0.996, 4.866], [7.424, 1.908, 4.057], [3.775, 4.067, 4.129], [3.926, 7.482, 9.086], [5.438, 2.203, 1.394], [0.272, 10.455, 6.02], [2.436, 2.36, 2.001], [6.847, 2.711, 7.209], [9.02, 4.8, 8.02], [1.97, 5.323, 7.257], [6.807, 6.326, 7.856], [4.234, 10.327, 10.311], [1.25, 3.42, 5.439], [5.368, 4.444, 9.321], [10.408, 6.355, 6.651], [0.264, 7.465, 1.315], [5.622, 8.804, 6.225], [5.718, 6.873, 3.677], [1.293, 8.779, 9.756], [6.14, 7.182, 0.61], [8.441, 7.186, 2.562], [0.994, 7.695, 3.989], [9.671, 5.253, 4.037], [6.916, 4.681, 2.642], [4.251, 4.784, 1.21], [2.637, 5.34, 10.024], [4.599, 0.376, 7.676], [7.745, 9.995, 3.882], [4.124, 3.416, 7.102], [3.388, 8.977, 4.761], [1.738, 8.398, 7.196], [3.473, 7.613, 1.393], [0.311, 6.283, 9.478], [9.072, 4.794, 0.979], [8.708, 6.672, 9.957], [2.685, 2.538, 10.025], [10.253, 10.363, 2.865], [7.056, 4.75, 5.547], [1.666, 0.648, 8.423], [9.159, 2.625, 9.84], [0.452, 3.605, 8.552], [9.793, 8.53, 8.358], [8.858, 9.347, 0.377], [2.093, 10.031, 1.812], [9.964, 0.435, 8.903], [2.02, 0.77, 4.157], [0.083, 0.961, 0.513], [1.329, 5.076, 2.332], [7.0, 8.835, 8.576], [6.866, 0.525, 10.176], [8.402, 1.577, 1.539], [0.425, 3.598, 0.255], [4.559, 5.996, 6.434]], "Zn": [[7.267, 8.972, 5.376], [3.44, 10.174, 3.247], [4.571, 7.439, 5.187], [8.66, 9.091, 2.411], [5.185, 1.873, 6.581], [10.134, 5.985, 2.188], [4.959, 4.973, 3.005], [2.902, 9.096, 0.162], [3.202, 3.993, 8.701], [7.953, 3.026, 5.478], [10.284, 7.005, 4.885], [0.557, 1.499, 5.479], [3.426, 0.86, 9.181], [9.745, 3.005, 1.499], [7.482, 5.929, 1.133], [6.175, 0.358, 3.787], [3.376, 2.236, 3.918], [1.539, 9.051, 5.343], [5.434, 7.732, 7.91], [5.329, 3.445, 0.042], [7.282, 8.215, 10.306], [4.235, 10.189, 6.059], [0.621, 8.927, 2.529], [5.855, 10.326, 8.857], [5.386, 0.399, 0.779], [2.1, 6.83, 2.408], [0.535, 4.017, 3.762], [6.989, 2.762, 2.351], [3.15, 4.632, 5.822], [5.265, 8.096, 2.148], [8.585, 2.516, 8.011], [8.963, 0.878, 3.476], [4.391, 6.343, 10.683]]}}, "run_times": ["melt and quench on the learned potential PET-MAD-S 1.6 (99 atoms): 2,314 s on 16 vCPUs (AMD EPYC).", "r²SCAN response to a field in our DFT code, 4 runs (97 to 102 atoms): 28 to 47 s each on one H100."]}